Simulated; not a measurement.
{"formula": "NbOICl2", "space_group": "C2", "property": "relaxed structure and formation energy", "method": {"name": "r²SCAN+rVV10", "program": "dft", "known_error": "On crystals of molecules or chains in our tests, it missed measured formation enthalpies by 0.07 eV per atom and volumes by 3% on average. Its competing phases and elements may have used any of our builds. Put on one zero, their energies agreed within 0.13 meV per atom in nine of ten, but about one magnetic run in fifty ended in another state."}, "notes": ["The values with spin–orbit coupling rest on a further run, with no atom moved. All the others leave it out.", "The hull is built from a list of measured and predicted phases of these elements, in the same method. Most of those were relaxed by a learned potential and then loosely by DFT, which in a few left the potential's cell as it was.", "In our tests the cohesive energies of 22 transition metals missed by 0.4 eV per atom on average, and a compound carries its elements' errors in proportion.", "A label such as Cl1 counts that element's sites, in the structure's order.", "The formation energy is relative to bcc Nb, O₂ molecules, solid I₂ and Cl₂ molecules.", "Our list of phases has no other structure of this formula, so none was compared.", "The gap of a halide in r²SCAN+rVV10 is typically 25 to 35% too narrow, by our tests."], "structure": {"cell": {"a": 13.815, "b": 3.873, "c": 11.605, "beta": 123.04}, "sites": [["Nb", "4c", 0.1283, 0, 0.1934], ["O", "4c", 0.1196, 0.5365, 0.1771], ["I", "4c", 0.1464, 0.5426, 0.6969], ["Cl", "4c", 0.0922, 0.0491, 0.9538], ["Cl", "4c", 0.1211, 0.0434, 0.3855]], "relaxed_in": "r²SCAN+rVV10", "before_relaxation": {"source": "a calculated one from the Open Quantum Materials Database", "space_group": "C2", "cell": {"a": 14.309, "b": 3.957, "c": 11.71, "beta": 121.26}, "sites": [["Nb", "4c", 0.1185, 0, 0.1924], ["O", "4c", 0.1123, 0.5403, 0.1806], ["I", "4c", 0.1675, 0.5495, 0.71], ["Cl", "4c", 0.0898, 0.0549, 0.9566], ["Cl", "4c", 0.1064, 0.0493, 0.3809]]}}, "values": {"formation_energy_eV_per_atom": -1.72, "energy_above_hull_meV_per_atom": 3, "cohesive_energy_eV_per_atom": 4.46, "band_gap_eV": 1.55, "gap_is_direct": false, "least_direct_gap_eV": 1.56, "density_g_per_cm3": 3.91, "volume_Å3_per_atom": 26.02, "magnetic_order": "none", "formation_energy_with_spin_orbit_eV_per_atom": -1.718, "band_gap_with_spin_orbit_eV": 1.47, "least_direct_gap_with_spin_orbit_eV": 1.49, "dimensions_of_bonding": 1, "is_polar": true, "nearest_neighbours_Å": {"Nb–O": 1.8, "Nb–Cl": 2.29, "Nb–I": 2.65}, "neighbours": {"Nb": "2 O at 1.80 and 2.08 Å, 3 Cl (1 at 2.29, 1 at 2.55 and 1 at 2.56 Å) and 1 I at 2.65 Å [NbO₂Cl₃I octahedron, uneven bonds, angles 79 to 101°]", "O": "2 Nb at 1.80 and 2.08 Å (171° apart)", "I": "1 Nb at 2.65 Å", "Cl1": "2 Nb at 2.55 and 2.56 Å (100° apart)", "Cl2": "1 Nb at 2.29 Å"}, "shortest_distances_of_other_pairs_Å": {"Nb–Nb": 3.87}, "lowest_mixture_of_other_formulas": [{"formula": "NbOCl3", "space_group": "P-42_1m", "share_of_atoms": 0.667, "formation_energy_eV_per_atom": -1.979, "structure_is_from": "the Materials Project"}, {"formula": "NbI5", "space_group": "Pnma", "share_of_atoms": 0.2, "formation_energy_eV_per_atom": -0.528, "structure_is_by_analogy": true}, {"formula": "NbO2I", "space_group": "Pnma", "share_of_atoms": 0.133, "formation_energy_eV_per_atom": -2.233, "structure_is_from": "the Materials Project"}], "energy_above_that_mixture_meV_per_atom": 3}, "notes_on_the_results": {"notes": ["DFT reaches this structure both by itself and after a learned potential has taken the relaxation's first steps. No distortion of lower symmetry was looked for, except any that an order of spins or orbitals brings, so the crystal may be unstable against one.", "Through its 2 O, 1 I and 3 Cl, Nb shares an edge with 1 Nb, and corners with 2 Nb (Nb–O–Nb 171°).", "The strongest bonds, judged by their lengths, form chains, and the shortest contact between those is Cl–Cl at 3.63 Å.", "No moments survive from a start with parallel spins.", "The band gap is indirect, from Γ to a point near k = (0.33, 0, −0.1). At their nearest, the two edges' k-points lie 0.15 Å⁻¹ apart. The least direct gap lies at a point near k = (0.27, 0, −0.13). Here k is in the reciprocal axes of the conventional cell."]}, "run_times": {"relaxation_and_ground_state": ["The learned potential PET-MAD, first guess at the structure, which DFT may not use (10 atoms): 16 s on 4 vCPUs (AMD EPYC).", "r²SCAN+rVV10 single point, 3 runs (10 atoms): from 12 s (20 k-points) to 42 s (36 k-points, spin-polarised) on 4 vCPUs (Intel Xeon), summing to 83 s.", "r²SCAN+rVV10 relaxation, 2 runs (10 atoms): 14 s (144 k-points, 4 steps) and 16 s (36 k-points, 9 steps) on 16 vCPUs (Intel Xeon).", "r²SCAN+rVV10 relaxation, 2 runs (10 atoms, 20 k-points): 25 s (6 steps) and 29 s (7 steps) on 4 vCPUs (Intel Xeon).", "r²SCAN+rVV10 single point with band energies (10 atoms, 36 k-points, bands at 99 k-points): 14 s on 16 vCPUs (Intel Xeon).", "r²SCAN+rVV10 single point with band energies (10 atoms, 36 k-points, bands at 22 k-points): 13 s on 4 vCPUs (Intel Xeon).", "r²SCAN+rVV10+SOC single point with band energies (10 atoms, 20 k-points, bands at 13 k-points): 13 s on 16 vCPUs (Intel Xeon).", "Together these used 26 vCPU-minutes."]}}